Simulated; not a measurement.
{"formula": "SrV2O4", "space_group": "Pmmn", "property": "electronic permittivity and Born charges", "method": {"name": "HSE06 perturbation theory, with the ions held, on the structure from r²SCAN+U (U = 1 eV on V), in its magnetic order", "program": "dft", "known_error": "In our tests of HSE06 on 15 magnetic insulators, beside four in which it gave no value or didn't finish, the electronic permittivity was typically 6% from the measured one, and no crystal's mean error was much over 10%, except in two compounds of Eu, whose values were 20 and 51% too high."}, "notes": ["The indices and the reflectance, at normal incidence, hold well below the gap and above the vibrations, and the polarisability is by Clausius and Mossotti's relation. A single permittivity is a mean over directions, and the single index and the reflectance follow from the mean electronic permittivity. The principal indices are listed lowest first, and the birefringence is their spread.", "Tensors have x along a and y in the plane of a and b, and a Born tensor is that of the atom at its site's listed position, with a row for each direction of the field. An element's sites are numbered in the structure's order.", "The remaining notes are on the crystal's structure and ground state.", "In our tests on oxides, the gap in r²SCAN with a U missed measured ones by 0.5 eV on average, and was about as often too wide as too narrow.", "r²SCAN+U can choose the wrong magnetic order, or give one to a crystal that really has none."], "caution": "Some of these results are doubtful; see the notes after them.", "values": {"electronic_permittivity": 4.09, "refractive_index": 2.02, "principal_refractive_indices": [1.862, 2.053, 2.139], "birefringence": 0.277, "reflectance_below_the_gap": 0.114, "electronic_polarisability_Å3_per_formula_unit": 10.9, "electronic_permittivity_tensor": [[4.57, 0, 0], [0, 3.47, 0], [0, 0, 4.22]], "born_charges_e": [{"site": "Sr1", "mean": 2.69, "tensor": [[2.01, 0, 0], [0, 3.89, 0], [0, 0, 2.17]]}, {"site": "Sr2", "mean": 2.68, "tensor": [[2.06, 0, 0], [0, 3.91, 0], [0, 0, 2.09]]}, {"site": "V1", "mean": 3.03, "tensor": [[4.16, 0.06, 0.25], [0.01, 1.65, -0.13], [0.05, -0.32, 3.29]]}, {"site": "V2", "mean": 3.14, "tensor": [[3.83, 0, 0], [0, 1.66, -0.21], [0, 0.09, 3.92]]}, {"site": "O1", "mean": -2.27, "tensor": [[-2.45, 0, 0], [0, -1.72, -0.15], [0, -0.25, -2.64]]}, {"site": "O2", "mean": -2.18, "tensor": [[-2.57, 0, 0], [0, -1.76, -0.3], [0, -0.38, -2.21]]}, {"site": "O3", "mean": -2.2, "tensor": [[-2.5, 0.01, 0.07], [-0.04, -1.86, -0.1], [-0.02, -0.08, -2.25]]}]}, "structure": {"origin_choice": 2, "cell": {"a": 5.91, "b": 11.706, "c": 5.219}, "sites": [["Sr", "2a", 0.25, 0.25, 0.1499], ["Sr", "2b", 0.25, 0.75, 0.4486], ["V", "4c", 0, 0, 0], ["V", "4e", 0.25, 0.0075, 0.5067], ["O", "4e", 0.25, 0.0929, 0.8407], ["O", "4e", 0.25, 0.5843, 0.1692], ["O", "8g", 0.0022, 0.5967, 0.6581]], "relaxed_in": "r²SCAN+U (U = 1 eV on V)", "starting_structure": "a guess, made by putting other elements into another crystal's structure, and relaxing or resizing it with learned potentials"}, "ground_state": {"method": "r²SCAN+U", "program": "dft", "energy_above_hull_meV_per_atom": 0, "magnetic_order": "antiferromagnetic"}, "notes_on_the_results": {"notes": ["Where the gap without exact exchange is narrow or closed, as it is here, HSE06's electronic permittivity can be far off.", "The structure's stability wasn't tested in HSE06. In r²SCAN+U a vibration at Γ is imaginary, at 173i cm⁻¹."]}, "run_times": {"this_property": ["HSE06 single point (28 atoms, 24 k-points, spin-polarised): 8.4 min on 16 vCPUs (AMD EPYC).", "HSE06 DFPT permittivity and Born charges with their ground state (28 atoms, 24 k-points, spin-polarised): 69 min on 32 vCPUs (AMD EPYC).", "Together these used 39 vCPU-hours."]}}